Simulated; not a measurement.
{"formula": "CuSn(NH3)2(OH)6", "space_group": "P-1", "property": "a calculation that gave no result", "of": {"calculation": "magnetocrystalline anisotropy", "settings": {"functional": "r2SCAN", "self-consistent": false}}, "method": {"name": "magnetocrystalline anisotropy, for the crystal as relaxed in r²SCAN+U+rVV10 (U = 3 eV on Cu)", "program": "dft"}, "notes": ["The remaining notes are on the crystal's structure and ground state.", "In our tests on ten oxides and oxychlorides of divalent Cu, the gap in r²SCAN with a U missed measured ones by 0.4 eV on average, and was from 1.0 too narrow to 0.4 too wide.", "r²SCAN+U+rVV10 can choose the wrong magnetic order, or give one to a crystal that really has none."], "caution": "The crystal's structure or ground state is in some doubt; see the notes after the results.", "structure": {"cell": {"a": 4.805, "b": 5.53, "c": 6.551, "alpha": 107.05, "beta": 91.71, "gamma": 93.3}, "sites": [["N", "2i", 0.2549, 0.3109, 0.0531], ["H", "2i", 0.1839, 0.4754, 0.1469], ["H", "2i", 0.2299, 0.6528, 0.6296], ["H", "2i", 0.2885, 0.3383, 0.907], ["H", "2i", 0.3983, 0.9756, 0.2485], ["H", "2i", 0.4261, 0.2945, 0.5438], ["H", "2i", 0.4431, 0.292, 0.1202], ["Cu", "1a", 0, 0, 0], ["Sn", "1b", 0, 0, 0.5], ["O", "2i", 0.2123, 0.8859, 0.2171], ["O", "2i", 0.2474, 0.3303, 0.6091], ["O", "2i", 0.2785, 0.8353, 0.6549]], "relaxed_in": "r²SCAN+U+rVV10 (U = 3 eV on Cu)", "starting_structure": "a measured one from the Crystallography Open Database"}, "ground_state": {"method": "r²SCAN+U+rVV10", "program": "dft", "energy_above_hull_meV_per_atom": 12, "magnetic_order": "antiferromagnetic"}, "notes_on_the_results": {"notes": ["The anisotropy is not settled, since second variation couldn't be solved, and self-consistent runs alone aren't made for an order of so low a symmetry. The finest k-mesh has 30 points, with a smearing of 0.05 eV.", "The remaining notes are on the crystal's structure and ground state.", "The lowest calculated mixture of competing phases rests on the fitted energy of Cu, with which that metal's compounds are usually off by 0.1 eV for each of its atoms, and seldom by over 0.3. Alloys and other metal-rich compounds of Cu are left out in r²SCAN+U+rVV10, and one of them might lower the mixture."]}, "run_times": {"this_calculation": ["r²SCAN single point with force-theorem magnetic anisotropy, stopped by an error (44 atoms, 30 k-points, spin-polarised): 42 s on 16 vCPUs (AMD EPYC).", "r²SCAN single point (44 atoms, 30 k-points, spin-polarised): 19 s on 16 vCPUs (AMD EPYC).", "pymatgen, Ewald sums of magnetic dipoles: 2 s on 4 vCPUs (AMD EPYC).", "Together these used 16 vCPU-minutes."]}}